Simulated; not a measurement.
{"formula": "CoRuAs4", "space_group": "P2/m", "property": "electric field gradients and quadrupole couplings", "method": {"name": "r²SCAN", "program": "dft", "known_error": "In our tests on 74 crystals, none a known magnet or with a U, 83 quadrupole couplings lay typically 10% from the measured ones, but small ones can be far off, and in four salts with nearly degenerate d orbitals Fe's Mössbauer splittings were mostly 1.6 to 3 times too large."}, "notes": ["The gradients are for atoms at rest. Vzz is the tensor's principal value of largest size. A coupling is the size of eQVzz/h, for the isotope's tabulated quadrupole moment Q (Stone, IAEA, INDC(NDS)-0833, 2021). A site's number counts its element's sites in the structure's order.", "The gradients are those of the magnetic state, whose order, uneven filling of the orbitals or slight distortion can give a site a gradient or an asymmetry that the structure's symmetry forbids. Where it makes a site's atoms differ, the largest is given. An NQR line leaves out the hyperfine field of that order, which would split it.", "The remaining notes are on the crystal's structure and ground state.", "r²SCAN puts the magnetic metals Cr, Fe and Co too low in energy beside many of their compounds, so one that has been made can seem unstable, most of all where that element is among its competing phases.", "r²SCAN can choose the wrong magnetic order, or give one to a crystal that really has none."], "caution": "Some of these results are doubtful; see the notes after them.", "values": {"sites": {"Co": {"Vzz_1e21_V_per_m2": -1.01, "asymmetry": 0.61, "isotope": "59Co", "quadrupole_coupling_size_MHz": 10.2, "highest_NQR_line_MHz": 2.1}, "Ru": {"Vzz_1e21_V_per_m2": 15.8, "asymmetry": 0.82, "isotope": "101Ru", "quadrupole_coupling_size_MHz": 176, "highest_NQR_line_MHz": 47.8}, "As1": {"Vzz_1e21_V_per_m2": -16.7, "asymmetry": 0.49, "Vzz_axis": "at 20° to its shortest bond (to Co)", "isotope": "75As", "quadrupole_coupling_size_MHz": 125, "highest_NQR_line_MHz": 65.2}, "As2": {"Vzz_1e21_V_per_m2": -17.4, "asymmetry": 0.31, "Vzz_axis": "towards a neighbouring Ru", "isotope": "75As", "quadrupole_coupling_size_MHz": 131, "highest_NQR_line_MHz": 66.5}}}, "structure": {"cell": {"a": 5.271, "b": 3.033, "c": 6.041, "beta": 90.08}, "sites": [["Co", "1a", 0, 0, 0], ["Ru", "1h", 0.5, 0.5, 0.5], ["As", "2m", 0.1692, 0, 0.641], ["As", "2n", 0.3132, 0.5, 0.1271]], "relaxed_in": "r²SCAN", "starting_structure": "a calculated one, made by putting other elements into a structure from the Materials Project or the Crystallography Open Database and relaxing it with the learned potential PET-OMat"}, "ground_state": {"method": "r²SCAN", "program": "dft", "energy_above_hull_meV_per_atom": 21, "magnetic_order": "antiferromagnetic"}, "notes_on_the_results": {"notes": ["By Löwdin's projections, As1's p orbital along the axis of Vzz holds 1.27 electrons, and the two across it 1.04 each on average; As2's p orbital along the axis of Vzz holds 1.29 electrons, and the two across it 1.06 each on average. These counts move charge from anions to cations, so they compare only between sites with like neighbours, and to about 0.03 electron. In our tests such counts followed large changes of a gradient, but not always those of about 10%.", "Where the asymmetry is near 1, Vzz's sign and axis say little.", "The remaining notes are on the crystal's structure and ground state.", "In r²SCAN, a gap as narrow as this crystal's is often half the real one, or less."]}, "run_times": {"this_property": ["r²SCAN single point with electric field gradients (12 atoms, 432 k-points, spin-polarised): 66 s on 16 vCPUs (AMD EPYC).", "r²SCAN single point (12 atoms, 432 k-points, spin-polarised): 87 s on 16 vCPUs (AMD EPYC).", "Together these used 41 vCPU-minutes."]}}